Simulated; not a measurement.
{"formula": "LaIrCuIn5", "space_group": "Imm2", "property": "Mössbauer parameters", "of": {"nucleus": "193Ir"}, "method": {"name": "r²SCAN", "program": "dft", "known_error": "These runs use's own PAW data, which differ from the ground state's."}, "notes": ["Spin–orbit coupling is left out, which can move the gradients at and beside Ir and In. In our tests it moved some heavy elements' by next to nothing, and Bi's in Bi₂Se₃ by over half."], "structure": {"cell": {"a": 4.32, "b": 8.029, "c": 10.376}, "sites": [["La", "2a", 0, 0, 0], ["Ir", "2b", 0, 0.5, 0.2689], ["Cu", "2b", 0, 0.5, 0.7585], ["In", "2b", 0, 0.5, 0.0115], ["In", "4d", 0, 0.1909, 0.3633], ["In", "4d", 0, 0.1946, 0.6719]], "relaxed_in": "r²SCAN", "starting_structure": "a calculated one from the Open Quantum Materials Database"}, "values": {"sites": {"Ir": {"isomer_shift_mm_per_s": -0.19, "quadrupole_splitting_mm_per_s": -0.26, "Vzz_1e21_V_per_m2": -1.56, "asymmetry": 0.8, "Vzz_axis": "along c (towards a neighbouring In)"}}}, "ground_state": {"method": "r²SCAN", "program": "dft", "energy_above_hull_meV_per_atom": 84, "magnetic_order": "none"}, "notes_on_the_results": {"notes": ["The parameters are for atoms at rest. Velocities are for the γ ray of 73 keV. The splitting has the sign of eQVzz, for the ground level's tabulated quadrupole moment Q of +751 mb (Stone, IAEA, INDC(NDS)-0833, 2021).", "At Ir, a coarser mesh of k-points changes the quadrupole splitting by 0.03 mm/s.", "By Löwdin's projections in the DFT code, Ir's d orbitals hold 8.24 electrons, and dxy + dx²−y² − (dxz + dyz)/2 − dz² is 0.00, with z along the axis of Vzz. These counts move charge from anions to cations, so they compare only between sites with like neighbours, and to about 0.03 electron. A positive imbalance makes Vzz more positive, but uneven p orbitals, which aren't counted, often outweigh it.", "The isomer shift is against Ir metal, from the density at the nucleus by a straight line that is fitted to the measured shifts of 7 sites. So few sites make the known error itself unsure, and five of them are complex ions, which we calculated in salts of our own choice."]}, "run_times": {"this_property": ["r²SCAN single point with electric field gradients (8 atoms, 2,304 k-points): 3.9 min on 4 vCPUs (Intel Xeon).", "r²SCAN single point with electric field gradients on a coarser k-mesh as a check (8 atoms, 1,080 k-points): 2.1 min on 4 vCPUs (Intel Xeon).", "r²SCAN single point (8 atoms, 540 k-points): 69 s on 4 vCPUs (Intel Xeon).", "Together these used 29 vCPU-minutes."]}}